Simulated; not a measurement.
{"formula": "HfNbP", "space_group": "Pnma", "property": "optical response and colour of a metal", "method": {"name": "r²SCAN", "program": "dft", "known_error": "In our tests on 21 metals, its reflectance near 633 nm missed the measured one by 4 percentage points in the median, but by 19 to 28 in copper, TiN and AuAl₂, and in an earlier test by 38 in VN."}, "notes": ["The spectrum is that of independent particles, without local fields or spin–orbit coupling. The free electrons' damping isn't calculated, but taken as 0.1 eV. The transitions between bands are smeared by 0.1 eV, and their lifetimes, which would smooth peaks and dips, are left out.", "A reflectance is a flat surface's at normal incidence, and the colour is that of its mirror reflection in daylight. They and ε are means over polarisations. The film is free-standing and has that mean ε, and the sunlight is AM1.5G. The sphere is far smaller than the wavelength, and a value for a range is a mean over photon energy.", "The lowest plasmon is taken as the first energy at which ε₁ rises through zero with an ε₂ under 2, or under 5 if that zero is sharp. The strongest peak of energy loss can lie far higher. Over 8 eV ε₁ often grazes zero, so the plasmon can be many eV wide, and another zero could have counted. Its energy hasn't been tested against measurement."], "values": {"unscreened_plasma_energy_of_free_electrons_eV": 3.44, "least_unscreened_plasma_energy_over_polarisations_eV": 3.03, "polarisation_of_plasmon_and_onset": "along a", "lowest_plasmon_eV": 20.94, "interband_onset_eV": null, "reflectance_percent": {"450 nm": 52, "550 nm": 54, "633 nm": 54, "650 nm": 55}, "permittivity_at_633_nm": {"ε1": 4.7, "ε2": 25}, "interband_ε2": {"0.5 eV": 57, "0.75 eV": 40, "1 eV": 31, "1.25 eV": 26, "1.5 eV": 24, "2 eV": 24, "3 eV": 15, "5 eV": 12}, "colour_CIELAB": {"L*": 78, "a*": -1, "b*": 2, "C*": 2}, "sunlight_absorbed_by_an_opaque_piece_percent": 44, "daylight_through_a_10_nm_film_percent": 19, "width_of_hyperbolic_range_eV": 0.0, "absorption_of_a_small_sphere_in_water_um2_per_um3": {"400 to 700 nm": 13, "700 to 1350 nm": 4.7}, "mean_interband_ε2_from_800_to_2500_nm": 34}, "structure": {"cell": {"a": 6.861, "b": 3.528, "c": 8.296}, "sites": [["Hf", "4c", 0.0332, 0.25, 0.1674], ["Nb", "4c", 0.1409, 0.25, 0.5599], ["P", "4c", 0.2624, 0.25, 0.8559]], "relaxed_in": "r²SCAN", "starting_structure": "a calculated one from the Materials Project"}, "ground_state": {"method": "r²SCAN", "program": "dft", "energy_above_hull_meV_per_atom": 0, "magnetic_order": "none"}, "notes_on_the_results": {"notes": ["The free electrons' plasma energy is 3.44 eV (3.7 along a, 3.0 along b and 3.6 along c). The plasmon is given for light polarised along a, where the crystal conducts best. That polarisation's ε₁ first rises through zero at 1.19 eV, but with an ε₂ of 28 that is too damped to count as a plasmon. The lowest zero that is sharp, or has little loss, is the plasmon at 20.94 eV.", "For light polarised along a, the ε₂ of the transitions between bands is already over 1 at 0.3 eV, the lowest energy that is looked at, so no onset is given. A clear window, in which it stays under 1 just above the plasmon, is looked for only where the plasmon lies under 5 eV.", "At 633 nm, depending on the polarisation, it reflects 55% along a, 57% along b and 51% along c, a contrast of 5 points by the unrounded values.", "The absorption of a small sphere of it in water has no strong, clear peak between 0.5 and 5 eV, but rises to 40 μm² per μm³ by 5 eV. The sphere's plasmon needs ε₁ near −3.5 and a small ε₂.", "From 6.42 eV to 7.59 eV, ε₁ is negative for one polarisation and positive for another, and that is the widest of several such stretches. But to count as hyperbolic it has to be larger in size than ε₂ in both, and no such range is 0.05 eV wide. Within that stretch it comes nearest at 7.28 eV, where ε is −0.64 + 7.3i along a, −1.4 + 7.4i along b and 1.1 + 8.5i along c."]}, "run_times": {"this_property": ["r²SCAN single point with independent-particle optics (12 atoms, 300 k-points, 100 empty bands): 38 min on 4 vCPUs (AMD EPYC)."]}}